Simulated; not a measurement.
{"formula": "Ba2Ag2AsP", "space_group": "P-6m2", "property": "electric field gradients and quadrupole couplings", "method": {"name": "r²SCAN+rVV10", "program": "dft", "known_error": "In our tests on 74 crystals, 83 quadrupole couplings of various elements lay typically 10% from the measured ones, and within 25% four times in five, though small ones can be far off."}, "notes": ["The gradients are for atoms at rest. Vzz is the tensor's principal value of largest size. A coupling is the size of eQVzz/h, for the isotope's tabulated quadrupole moment Q (Stone, IAEA, INDC(NDS)-0833, 2021). A site's number counts its element's sites in the structure's order."], "caution": "The crystal's structure or ground state is in some doubt; see the notes after the results.", "values": {"sites": {"Ba": {"Vzz_1e21_V_per_m2": -2.44, "asymmetry": 0.0, "isotope": "137Ba", "quadrupole_coupling_size_MHz": 13.9, "highest_NQR_line_MHz": 6.95}, "Ag1": {"Vzz_1e21_V_per_m2": 21.7, "asymmetry": 0.0}, "Ag2": {"Vzz_1e21_V_per_m2": 22.1, "asymmetry": 0.0}, "As": {"Vzz_1e21_V_per_m2": -9.62, "asymmetry": 0.0, "Vzz_axis": "along c", "isotope": "75As", "quadrupole_coupling_size_MHz": 72.3, "highest_NQR_line_MHz": 36.2}, "P": {"Vzz_1e21_V_per_m2": -5.0, "asymmetry": 0.0}}}, "structure": {"cell": {"a": 4.548, "c": 8.881}, "sites": [["Ba", "2g", 0, 0, 0.2468], ["Ag", "1c", "1/3", "2/3", 0], ["Ag", "1f", "2/3", "1/3", 0.5], ["As", "1d", "1/3", "2/3", 0.5], ["P", "1e", "2/3", "1/3", 0]], "relaxed_in": "r²SCAN+rVV10", "starting_structure": "a calculated one from the Open Quantum Materials Database"}, "ground_state": {"method": "r²SCAN+rVV10", "program": "dft", "energy_above_hull_meV_per_atom": 4, "magnetic_order": "none"}, "notes_on_the_results": {"notes": ["By Löwdin's projections, As's p orbital along the axis of Vzz holds 1.45 electrons, and the two across it 1.33 each on average. These counts move charge from anions to cations, so they compare only between sites with like neighbours, and to about 0.03 electron. In our tests an imbalance of under 0.2 electron followed the gradient poorly.", "The remaining notes are on the crystal's structure and ground state.", "In r²SCAN+rVV10, a gap as narrow as this crystal's is often half the real one, or less."]}, "run_times": {"this_property": ["r²SCAN+rVV10 single point with electric field gradients (6 atoms, 320 k-points): 16 s on 4 vCPUs (AMD EPYC).", "r²SCAN+rVV10 single point (6 atoms, 320 k-points): 16 s on 4 vCPUs (AMD EPYC).", "Together these used 2.1 vCPU-minutes."]}}